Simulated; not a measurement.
{"film": "amorphous InGaZnO₄ of low density (4.75 g/cm³)", "defect": "an oxygen vacancy", "method": "Plane-wave PAW DFT in VASP 6.6.1, with the potentials In_d, Ga_d_GW, Zn, O and H, at 450 eV, in a periodic amorphous cell of about 72 metal atoms, made self-consistent at the one k-point (¼, ¼, ¼). Each run begins with a rough one in PBEsol, which in a charged cell gives a BRMIX warning, as it starts from neutral atoms. Every run is a single point at a structure that r²SCAN relaxed in our DFT code, in a cell that a learned potential had quenched. A defect's structure is a minimum from a search about one site. It needn't be the lowest there, nor its charge the stable one. The cell has one defect for about 100 O, and a uniform background cancels any charge. Its O are matched to the perfect film's by the least movement, which also names any vacant site, and a distance from the defect is from the nearest of that site and its H. The O K edge is the absorption of X-rays by one O's 1s electron, in the dipole approximation, as the mean of three polarisations. The cell is made self-consistent, without spin, with a whole 1s electron or half of one taken from that O and from the cell, in the meta-GGA r²SCAN or LAK. With that density held, the empty levels are found at four special k-points. A line's energy is its level, plus the cost in total energy of the whole hole in the same functional, plus one constant for each method, which puts crystalline ZnO's highest peak at 537.6 eV, the median of seven published spectra, which span 1.1 eV. Lines are Gaussians, 1 eV wide at half height, and there are no vibrations or excitations of a second electron. Everything is for 528 to 548 eV. The edge is where the cross-section first reaches 0.25 Mb, the mean energy is weighted by it, and a peak is a maximum that stands out by 3% of the highest. An initial-state shift is the depth of r²SCAN's 1s level with no hole, less the mean in the perfect cell. For that, the levels of the half of the atoms that lie furthest from the defect are aligned with the perfect cell's. The O is the hydroxyl's, or at a vacancy the one within 4 Å whose level the vacancy changes most, up or down. It's compared with the O at the same site of the perfect film. A film's spectrum would be the mean over all its O. The initial-state shifts aren't corrected for the charged defect's periodic images or background. In, Ga and Zn count as bonded to O within 2.65, 2.35 and 2.5 Å, and to H within 2.45, 2.2 and 2.25, and H to O within 1.3.", "film's_making": "The film is modelled by 8 cubic, periodic and stoichiometric cells of 168 atoms, with no surface and no hydrogen of their own. A learned potential cooled each from a melt, at 10 K/ps from 1,900 to 700 K, in a swollen box that it then released, which left it less dense, with wider voids. r²SCAN relaxed the cells to zero pressure, though a cube keeps a shear stress of about 1 GPa, and aged them: it put a vacancy (neutral, and +2) or a proton at each O, or a hydride beside each metal atom, relaxed, undid that and relaxed again, and kept any form that was over 0.04 eV lower with no O–O or metal–metal bond. A wider search can still find lower ones. A sputtered or ALD film isn't made so, and its structure may differ.", "known_errors": "At three sites in r²SCAN with a whole hole, a 3×3×3 mesh in place of the four k-points changed the cross-section by 1% on average, and moved the edge and peaks by at most 0.1 eV, though a faint peak can come or go. No larger cell was tried, and no second code has repeated a spectrum.", "lab_check": "Six measured peaks of crystalline β-Ga₂O₃, In₂O₃ and Mg(OH)₂ were compared with our nearest ones. On the scale that we had fixed beforehand, from the highest peaks of ZnO and MgO, r²SCAN's with a whole hole were 1.0 eV off on average, or 30% of the peaks' spacing, which misses our bar of 15%. That matched different peaks of MgO, so after seeing the spectra we set the scale here on ZnO alone. On it the miss is 0.5 eV (15%) with a whole hole in either functional, which is no fresh test. Half a hole does as well on the oxides, but gives no separate first peak in the hydroxide. The heights weren't checked, and we found no measured spectrum of a film like these or of a defect.", "series": "O K edges: oxygen vacancies in amorphous InGaZnO₄ of low density (4.75 g/cm³)", "cell": {"name": "cell 2, site 107", "atoms_with_no_defect": "In24 Ga24 Zn24 O96", "side_Å": 13.91, "film's_density_g/cm³": 4.75}, "charge": "+2", "metals_about_the_vacant_site_in_the_perfect_film": "InZn2", "atoms_within_4_Å_of_the_defect_or_described_below,_by_their_numbers_in_this_cell,_xyz_in_Å": "the vacant site: 0.00 0.00 0.00; In 7: -1.92 0.52 1.20; Zn 64: -0.58 -2.46 0.10; Zn 67: 1.83 1.05 -1.89; O 111: 0.39 -2.28 1.69; O 115: -2.12 -1.60 1.23; O 140: 2.47 -1.70 -0.20; O 112: -2.59 1.49 -0.41; O 84: 1.28 -0.61 -2.74; O 105: -0.94 0.14 3.02; Ga 29: 2.17 -1.79 1.60; O 150: 2.91 1.49 -0.50; O 151: -1.02 -2.78 -1.62; Ga 33: -0.96 -1.67 2.79; O 136: 2.96 -0.16 2.01; Ga 44: 2.53 -1.79 -2.02", "O": "atom 105", "is": "the most changed O within 4 Å", "neighbours_(and_how_many_O_each_metal_has)": "Ga at 1.82 Å (4 O), In at 2.10 Å (4 O), In at 2.23 Å (5 O)", "from_the_defect_Å": 3.16, "in_the_perfect_film": "Ga at 1.82 Å (4 O), In at 2.13 Å (5 O), In at 2.22 Å (5 O)", "moved_from_there_Å": 0.16, "initial-state_shift_in_r²SCAN_eV": 0.6, "of_which_the_change_from_the_perfect_film_eV": 1.1, "absorption_in_the_perfect_film": {"cross-section_in_Mb_at_every_0.5_eV_from_528_eV": {"r²SCAN, whole hole": "0.00 0.00 0.00 0.00 0.01 0.06 0.14 0.28 0.45 0.74 1.03 0.98 0.79 0.66 0.62 0.63 0.66 0.71 0.78 0.84 0.82 0.71 0.61 0.57 0.54 0.49 0.44 0.41 0.37 0.36 0.39 0.40 0.37 0.34 0.34 0.35 0.31 0.29 0.31 0.33 0.33", "r²SCAN, half a hole": "0.00 0.00 0.00 0.01 0.04 0.09 0.17 0.25 0.36 0.60 0.87 0.95 0.87 0.80 0.77 0.73 0.72 0.74 0.86 1.00 1.02 0.95 0.88 0.81 0.73 0.65 0.58 0.51 0.47 0.48 0.50 0.47 0.42 0.41 0.43 0.39 0.35 0.36 0.38 0.37 0.36", "LAK, whole hole": "0.00 0.00 0.00 0.00 0.02 0.07 0.17 0.30 0.48 0.78 0.96 0.88 0.72 0.67 0.67 0.65 0.65 0.70 0.76 0.79 0.74 0.64 0.57 0.55 0.53 0.48 0.42 0.39 0.37 0.38 0.40 0.39 0.36 0.34 0.34 0.33 0.29 0.29 0.32 0.33 0.32"}, "peaks_in_eV_(and_Mb)": {"r²SCAN, whole hole": "533.1 (1.05), 537.6 (0.84), 543.4 (0.41)", "r²SCAN, half a hole": "533.4 (0.95), 537.8 (1.03)", "LAK, whole hole": "533.0 (0.97), 537.4 (0.79), 543.1 (0.40)"}, "edge_eV": {"r²SCAN, whole hole": 531.41, "r²SCAN, half a hole": 531.52, "LAK, whole hole": 531.31}, "mean_energy_eV": {"r²SCAN, whole hole": 538.23, "r²SCAN, half a hole": 538.56, "LAK, whole hole": 538.2}}, "absorption_with_the_defect": {"cross-section_in_Mb_at_every_0.5_eV_from_528_eV": {"r²SCAN, whole hole": "0.00 0.00 0.00 0.00 0.06 0.24 0.33 0.36 0.60 0.79 0.76 0.74 0.75 0.70 0.60 0.57 0.58 0.62 0.65 0.71 0.81 0.88 0.72 0.52 0.46 0.48 0.50 0.49 0.46 0.41 0.36 0.35 0.40 0.42 0.38 0.34 0.32 0.32 0.30 0.29 0.29", "r²SCAN, half a hole": "0.00 0.00 0.00 0.00 0.06 0.24 0.41 0.49 0.57 0.62 0.65 0.75 0.89 0.87 0.74 0.66 0.66 0.67 0.71 0.78 0.96 1.07 0.93 0.73 0.65 0.66 0.66 0.61 0.55 0.50 0.47 0.48 0.50 0.47 0.43 0.40 0.39 0.36 0.33 0.32 0.34", "LAK, whole hole": "0.00 0.00 0.00 0.02 0.13 0.29 0.27 0.41 0.65 0.69 0.67 0.74 0.75 0.64 0.56 0.58 0.61 0.61 0.64 0.70 0.79 0.79 0.64 0.49 0.47 0.49 0.49 0.46 0.41 0.38 0.37 0.40 0.43 0.39 0.34 0.32 0.31 0.29 0.27 0.28 0.30"}, "peaks_in_eV_(and_Mb)": {"r²SCAN, whole hole": "532.6 (0.79), 538.4 (0.88), 541.1 (0.50), 544.3 (0.42)", "r²SCAN, half a hole": "534.2 (0.91), 538.4 (1.07), 544.0 (0.50)", "LAK, whole hole": "530.6 (0.30), 532.3 (0.70), 533.8 (0.77), 538.2 (0.81), 540.8 (0.50), 544.0 (0.43)"}, "edge_eV": {"r²SCAN, whole hole": 530.52, "r²SCAN, half a hole": 530.53, "LAK, whole hole": 530.32}, "mean_energy_eV": {"r²SCAN, whole hole": 538.19, "r²SCAN, half a hole": 538.45, "LAK, whole hole": 538.12}}, "change_from_the_perfect_film_eV": {"edge": {"r²SCAN, whole hole": -0.89, "r²SCAN, half a hole": -0.98, "LAK, whole hole": -0.99}, "mean energy": {"r²SCAN, whole hole": -0.04, "r²SCAN, half a hole": -0.11, "LAK, whole hole": -0.08}}, "run_times": ["r²SCAN ground state, with core levels and field gradients, in VASP, 2 runs (167 to 168 atoms): 542 to 1,074 s each on 16 vCPUs (AMD EPYC, Intel Xeon).", "r²SCAN single point with a core hole, and its absorption at that density, in VASP, 2 runs (167 to 168 atoms): 2,859 to 2,994 s each on 16 vCPUs (AMD EPYC).", "r²SCAN single point with half a core hole, and its absorption at that density, in VASP, 2 runs (167 to 168 atoms): 3,142 to 3,590 s each on 16 vCPUs (AMD EPYC).", "LAK single point with a core hole, and its absorption at that density, in VASP, 2 runs (167 to 168 atoms): 2,832 to 2,967 s each on 16 vCPUs (AMD EPYC).", "LAK ground state, with core levels and field gradients, in VASP, 2 runs (167 to 168 atoms): 690 to 1,057 s each on 16 vCPUs (Intel Xeon)."]}